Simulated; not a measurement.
{"formula": "Au4Zn3", "space_group": "R-3m", "property": "Mössbauer parameters", "of": {"nucleus": "197Au"}, "method": {"name": "r²SCAN", "program": "dft", "known_error": "Those of linear gold(I) were 11 to 38% too small, and those of square-planar gold(III) up to 1.9 mm/s off, most of all where the measured one is near zero."}, "notes": ["Spin–orbit coupling is left out, which can move the gradients at and beside Au. In our tests it moved some heavy elements' by next to nothing, and Bi's in Bi₂Se₃ by over half.", "The line was fitted to shifts from −1.47 to +2.45 mm/s, so one outside that range may be further off."], "caution": "The crystal's structure or ground state is in some doubt; see the notes after the results.", "structure": {"cell": {"a": 4.385, "c": 21.224}, "sites": [["Au", "6c", 0, 0, 0.1266], ["Au", "6c", 0, 0, 0.3801], ["Zn", "3a", 0, 0, 0], ["Zn", "6c", 0, 0, 0.2488]], "relaxed_in": "r²SCAN", "starting_structure": "a calculated one from the Alexandria database"}, "values": {"sites": {"Au1": {"isomer_shift_mm_per_s": null, "quadrupole_splitting_mm_per_s": -0.57, "Vzz_1e21_V_per_m2": -5.38, "asymmetry": 0, "Vzz_axis": "along c (towards a neighbouring Zn)"}, "Au2": {"isomer_shift_mm_per_s": null, "quadrupole_splitting_mm_per_s": 0.74, "Vzz_1e21_V_per_m2": 6.96, "asymmetry": 0, "Vzz_axis": "along c (towards a neighbouring Zn)"}}}, "ground_state": {"method": "r²SCAN", "program": "dft", "energy_above_hull_meV_per_atom": 42, "magnetic_order": "none"}, "notes_on_the_results": {"notes": ["The parameters are for atoms at rest. Velocities are for the γ ray of 77.3 keV. The splitting has the sign of eQVzz, for the ground level's tabulated quadrupole moment Q of +547 mb (Stone, IAEA, INDC(NDS)-0833, 2021). A site's number counts its element's sites in the structure's order.", "At Au1 the isomer shift comes out as +1.67 mm/s.", "At Au2 the isomer shift comes out as +2.51 mm/s.", "By Löwdin's projections in the DFT code, Au1's d orbitals hold 9.79 electrons, and dxy + dx²−y² − (dxz + dyz)/2 − dz² is +0.02, with z along the axis of Vzz; Au2's d orbitals hold 9.80 electrons, and dxy + dx²−y² − (dxz + dyz)/2 − dz² is −0.03, with z along the axis of Vzz. These counts move charge from anions to cations, so they compare only between sites with like neighbours, and to about 0.03 electron. A positive imbalance makes Vzz more positive, but uneven p orbitals, which aren't counted, often outweigh it.", "The isomer shift is against a source in Pt, from the density at the nucleus by a straight line that is fitted to the measured shifts of 12 sites. It misses those by nearly a fifth of their range, so the shift isn't given as a value.", "The remaining notes are on the crystal's structure and ground state.", "Another structure of this formula, one from Alexandria in space group R-3, lies 27 meV per atom below the crystal."]}, "run_times": {"this_property": ["r²SCAN single point with electric field gradients (7 atoms, 4,000 k-points): 96 s on 4 vCPUs (Intel Xeon).", "r²SCAN single point with electric field gradients on a coarser k-mesh as a check (7 atoms, 1,728 k-points): 38 s on 4 vCPUs (Intel Xeon).", "r²SCAN single point (7 atoms, 864 k-points): 26 s on 4 vCPUs (Intel Xeon).", "Together these used 11 vCPU-minutes."]}}